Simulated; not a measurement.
{"material": "GaSe on GeBi₂Te₄", "family": "stacked monolayers of unlike semiconductors", "design": {"first": "GeBi2Te4", "second": "GaSe"}, "what": "The band offsets of one monolayer on another. The barrier for an electron is the second sheet's conduction edge less the first's, and for a hole the first's valence edge less the second's. Where a sheet's two faces are of different elements, the one named last faces the other sheet. A polar sheet's free structure may be given either way up. No sheet's stability was tested. Structures are Cartesian, in Å.", "method": "The programs are VASP 6.6.1 (our patched build r9) and our DFT code, both without spin polarisation. Each free sheet is relaxed in r²SCAN+rVV10 in VASP, within its structure type, after a rough relaxation in PBEsol. Its band edges against the vacuum are from HSE06 in VASP, plus a shift by spin–orbit coupling. Its r²SCAN edges, which are given for comparison, are also VASP's, without the coupling. For GeBi₂Te₄, the spin–orbit shift is the difference between HSE06's bands with and without the coupling, in our DFT code. That sheet's bands are then interpolated onto a finer k-mesh, with the help of r²SCAN's bands with the coupling, also from our DFT code. For GaSe, the spin–orbit shift is from r²SCAN in VASP. A slightly strained common cell gives the spacing, the binding and the dipole that joining makes, which is added to the offsets. The stack is relaxed in r²SCAN+rVV10 in VASP, with no dipole correction. Its binding and dipole are from single points in r²SCAN+rVV10 in our DFT code, with a dipole correction and without spin–orbit coupling. The common cell stands for a twisted or incommensurate stack, on which the spacing and binding depend. The sheets' mixing of states and screening of each other are left out, as are excitons, and an alloy is one ordered cell. The check against measurements used only VASP, with spin–orbit shifts from r²SCAN, so the steps in our DFT code are untested against measurement.", "check_against_measurements": {"summary": "No barrier for electrons was scored against a measurement in this family. Five between dichalcogenides of Mo, W or Pt were missed by 0.07 eV on average (Baranowski 2017, Li 2021, Catanzaro 2023, Zhao 2024, Zhang 2025). The one that was found for another sheet, from MoS₂ into BN, is converted from two measurements for holes that disagree (Xing 2020, Huberich 2026), and the calculation is 1.3 eV under their mean. The barrier for holes failed its check, mostly through doubtful measurements that it missed by up to 2.8 eV, as from WSe₂ into SnS₂ (Zribi 2019). It was 0.4 to 0.5 eV too small into BN from three dichalcogenides (Ulstrup 2019, Sushko 2020, Magorrian 2022), and 0.4 too large from MoSe₂ into PbI₂ (Xiao 2020). From WS₂ into GaS it is 0.97 eV, against 0.58 for stoichiometric GaS and 0.92 for a sulphur-poor film (Lu 2021). The least change below is a guess from those misses. No binding energy was checked.", "properties": {"barrier for electrons": {"bar": "unchecked", "least_change_taken_as_resolved": "0.6 eV"}}, "failed": {"barrier for holes": "an error in a change of 1.12 eV, against a bar of 0.35 and 1.07 for predicting no change, mostly through three doubtful measurements among nine"}}, "first": {"name": "GeBi2Te4", "formula": "GeBi2Te4", "structure_type": "seven planes, like GeBi₂Te₄", "edges_against_the_facing_vacuum_eV": {"r2SCAN": {"valence": -5.325, "conduction": -4.1}, "HSE06": {"valence": -5.469, "conduction": -4.064}, "HSE06_with_spin_orbit_shift": {"valence": -5.32, "conduction": -4.788}}, "edges_in_this_cell's_zone": ["0.39 Å⁻¹ from Γ", "Γ"], "gap_eV": 0.532, "least_direct_gap_eV": 0.641, "vacuum_rise_from_far_to_facing_side_eV": -0.0, "before_relaxing": {"symbols": ["Ge", "Te", "Te", "Bi", "Bi", "Te", "Te"], "cell": [[4.359044, 0.0, 0.0], [-2.179522, 3.775043, 0.0], [0.0, 0.0, 25.003277]], "positions": [[0.0, -0.0, 12.501639], [0.0, 2.516695, 10.839221], [2.179522, 1.258348, 14.164056], [2.179522, 1.258348, 8.738239], [0.0, 2.516695, 16.265038], [0.0, -0.0, 7.0], [0.0, -0.0, 18.003277]]}, "relaxed": {"symbols": ["Ge", "Te", "Te", "Bi", "Bi", "Te", "Te"], "cell": [[4.322099, 0.0, 0.0], [-2.161049, 3.743047, 0.0], [0.0, 0.0, 25.002492]], "positions": [[0.0, 0.0, 12.501247], [0.0, 2.495365, 10.846058], [2.161049, 1.247682, 14.156435], [2.161049, 1.247682, 8.742916], [-0.0, 2.495365, 16.259577], [0.0, 0.0, 7.000001], [0.0, 0.0, 18.002493]]}}, "second": {"name": "GaSe", "formula": "GaSe", "structure_type": "like GaSe, with pairs of bonded cations", "edges_against_the_facing_vacuum_eV": {"r2SCAN": {"valence": -6.069, "conduction": -3.491}, "HSE06": {"valence": -6.356, "conduction": -3.353}, "HSE06_with_spin_orbit_shift": {"valence": -6.333, "conduction": -3.35}}, "edges_in_this_cell's_zone": ["0.28 Å⁻¹ from Γ", "Γ"], "gap_eV": 2.983, "least_direct_gap_eV": 3.05, "vacuum_rise_from_far_to_facing_side_eV": 0.0, "before_relaxing": {"symbols": ["Se", "Ga", "Ga", "Se"], "cell": [[3.7268, 0.0, 0.0], [-1.8634, 3.227503, 0.0], [0.0, 0.0, 18.655148]], "positions": [[0.0, 2.151669, 7.0], [0.0, 0.0, 8.107574], [0.0, 0.0, 10.547574], [0.0, 2.151669, 11.655148]]}, "relaxed": {"symbols": ["Se", "Ga", "Ga", "Se"], "cell": [[3.751026, 0.0, 0.0], [-1.875513, 3.248484, 0.0], [0.0, 0.0, 18.760122]], "positions": [[-0.0, 2.165656, 7.0], [-0.0, 0.0, 8.164081], [-0.0, 0.0, 10.596041], [-0.0, 2.165656, 11.760122]]}}, "alignment": "type I, with both carriers lowest in GeBi₂Te₄", "barriers_from_first_into_second_eV": {"electron": 1.411, "hole": 1.04}, "stack": {"principal_strains": [[0.0011, 0.0011], [-0.0011, -0.0011]], "spacing_A": 3.663, "rigid_binding_meV_per_A2": 12.65, "rise_of_second_sheet_by_the_dipole_eV": -0.027, "before_relaxing": {"symbols": ["Ge", "Te", "Te", "Bi", "Bi", "Te", "Te", "Ge", "Te", "Te", "Bi", "Bi", "Te", "Te", "Ge", "Te", "Te", "Bi", "Bi", "Te", "Te", "Se", "Ga", "Ga", "Se", "Se", "Ga", "Ga", "Se", "Se", "Ga", "Ga", "Se", "Se", "Ga", "Ga", "Se"], "cell": [[7.494077, 0.0, 0.0], [-3.747039, 6.490062, 0.0], [0.0, 0.0, 33.191614]], "positions": [[-0.0, 4.326708, 12.501246], [2.498026, 4.326708, 10.846057], [1.249012, 2.163355, 14.156434], [1.249012, 2.163355, 8.742915], [2.498026, 4.326708, 16.259576], [-0.0, 4.326708, 7.0], [-0.0, 4.326708, 18.002492], [0.0, 0.0, 12.501246], [2.498026, 0.0, 10.846057], [-2.498027, 4.326709, 14.156434], [-2.498027, 4.326709, 8.742915], [2.498026, 0.0, 16.259576], [0.0, 0.0, 7.0], [0.0, 0.0, 18.002492], [3.747039, 2.163354, 12.501246], [-1.249013, 2.163354, 10.846057], [4.996051, 1e-06, 14.156434], [4.996051, 1e-06, 8.742915], [-1.249013, 2.163354, 16.259576], [3.747039, 2.163354, 7.0], [3.747039, 2.163354, 18.002492], [0.31, 2.333354, 26.191614], [-1.56352, 3.415031, 25.027533], [-1.56352, 3.415031, 22.595573], [0.31, 2.333354, 21.431492], [4.057039, 2.333354, 26.191614], [2.183519, 3.415031, 25.027533], [2.183519, 3.415031, 22.595573], [4.057039, 2.333354, 21.431492], [-1.56352, 5.578385, 26.191614], [0.31, 0.17, 25.027533], [0.31, 0.17, 22.595573], [-1.56352, 5.578385, 21.431492], [2.183519, 5.578385, 26.191614], [4.057039, 0.17, 25.027533], [4.057039, 0.17, 22.595573], [2.183519, 5.578385, 21.431492]]}, "relaxed": {"symbols": ["Ge", "Te", "Te", "Bi", "Bi", "Te", "Te", "Ge", "Te", "Te", "Bi", "Bi", "Te", "Te", "Ge", "Te", "Te", "Bi", "Bi", "Te", "Te", "Se", "Ga", "Ga", "Se", "Se", "Ga", "Ga", "Se", "Se", "Ga", "Ga", "Se", "Se", "Ga", "Ga", "Se"], "cell": [[7.494077, 0.0, 0.0], [-3.747039, 6.490062, 0.0], [0.0, 0.0, 33.429847]], "positions": [[0.000157, 4.326301, 12.499469], [2.498206, 4.326202, 10.845455], [1.248717, 2.163096, 14.154987], [1.249446, 2.163087, 8.739134], [2.497638, 4.326088, 16.258913], [0.000272, 4.326359, 7.0], [0.001022, 4.327421, 18.007449], [2.9e-05, -0.000412, 12.497915], [2.49854, -0.000446, 10.845289], [4.996006, 4.325892, 14.154301], [4.996487, 4.326276, 8.739235], [2.498051, 9.8e-05, 16.259619], [0.000361, -0.00037, 7.00076], [0.002624, 0.000383, 18.00748], [3.747702, 2.16327, 12.499977], [-1.24884, 2.163206, 10.845492], [4.997101, -0.000128, 14.154518], [4.996156, -0.000366, 8.73921], [-1.24777, 2.162811, 16.258502], [3.747343, 2.162981, 7.000015], [3.743728, 2.1608, 17.992072], [0.309873, 2.332736, 26.429847], [-1.563027, 3.416658, 25.265205], [-1.561611, 3.417465, 22.83245], [0.310073, 2.331297, 21.660109], [4.056985, 2.333241, 26.428881], [2.182573, 3.41634, 25.265284], [2.18105, 3.417156, 22.832325], [4.059771, 2.334666, 21.679137], [-1.564107, 5.578418, 26.429829], [0.309312, 0.171064, 25.264727], [0.30959, 0.171225, 22.830436], [-1.565401, 5.579621, 21.659965], [2.183315, 5.578261, 26.429745], [4.056372, 0.170711, 25.265262], [4.056381, 0.169031, 22.832298], [2.181444, 5.577082, 21.661083]]}}, "run_times": ["HSE06 bands of a free sheet in our DFT code, on 12×12 k-points (7 atoms): 44 s on 16 vCPUs (Intel Xeon).", "HSE06 bands of a free sheet with spin–orbit coupling in our DFT code, on 12×12 k-points (7 atoms): 2,138 s on 16 vCPUs (Intel Xeon).", "r²SCAN bands of a free sheet with spin–orbit coupling in our DFT code, on 24×24 k-points (7 atoms): 29 s on 16 vCPUs (Intel Xeon).", "single point in r²SCAN+rVV10, in our DFT code, 3 runs (16 to 37 atoms): 14 to 58 s each on 8 vCPUs (AMD EPYC, Intel Xeon)."]}